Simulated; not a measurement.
{"material": "amorphous Sb₁₅Se₅₁S₃₄", "nominal_atomic_percent": {"S": 34.0, "Sb": 15.0, "Se": 51.0}, "how_its_cells_were_made": "A learned potential (a NEP) cooled 6 melts of about 100 atoms (starting temperature 1200 K) at 0.7 K/ps, under 0.3 GPa, and another, PET-MAD, annealed them. VASP, in r²SCAN+rVV10 without spin, then relaxed each glass's atoms and volume at 0 K. The melts were cooled under a load, which was chosen to bring six trial glasses near their measured densities. So fast a quench leaves more disorder than a real glass has, and the composition may really crystallise or unmix.", "cell": "Number 4 of 6. One cell's values scatter about the glass's.", "atoms_in_the_cell": {"S": 35, "Sb": 16, "Se": 53}, "structure": {"method": "A learned potential's quench, last relaxed in r²SCAN+rVV10 by our DFT code.", "cubic_cell_side_angstrom": 14.606, "positions_angstrom": {"S": [[4.06, 4.88, 2.79], [13.53, 6.81, 0.09], [14.21, 13.37, 0.68], [11.52, 9.63, 6.66], [2.26, 12.86, 12.03], [0.73, 10.16, 10.8], [4.16, 12.18, 12.47], [4.95, 3.85, 8.1], [3.26, 1.48, 1.07], [14.06, 5.72, 6.29], [8.06, 14.35, 9.61], [0.16, 3.34, 1.09], [1.49, 11.98, 10.33], [9.86, 0.33, 1.67], [10.43, 11.39, 9.46], [5.39, 2.06, 12.08], [14.22, 11.65, 14.11], [6.19, 0.34, 12.81], [2.76, 14.04, 7.7], [13.55, 7.52, 10.68], [1.36, 5.15, 5.99], [2.56, 0.16, 2.49], [13.38, 0.19, 7.9], [7.05, 11.73, 14.28], [13.22, 10.19, 0.56], [8.15, 10.58, 2.75], [2.8, 2.23, 5.68], [1.3, 11.59, 3.19], [12.9, 5.69, 10.06], [10.0, 14.01, 12.18], [1.43, 3.52, 8.86], [10.61, 6.85, 2.18], [4.64, 11.59, 2.1], [9.88, 13.79, 6.73], [12.78, 2.41, 3.85]], "Sb": [[5.41, 9.44, 6.79], [8.36, 8.69, 4.32], [2.02, 12.75, 1.13], [6.47, 5.19, 3.5], [10.8, 1.81, 11.88], [14.34, 1.68, 13.73], [7.54, 14.25, 7.19], [3.27, 10.17, 3.56], [9.03, 7.62, 8.53], [10.43, 13.88, 9.18], [3.18, 5.31, 9.02], [0.63, 6.87, 1.9], [6.73, 5.87, 11.38], [6.32, 9.99, 1.22], [5.39, 9.32, 10.81], [9.94, 2.53, 5.88]], "Se": [[2.4, 7.07, 5.19], [6.15, 1.22, 3.5], [4.7, 6.77, 14.46], [7.89, 5.93, 6.79], [2.7, 7.6, 13.57], [12.26, 10.92, 8.28], [2.43, 9.7, 7.8], [2.16, 8.65, 9.91], [1.84, 1.88, 10.24], [7.87, 10.16, 6.42], [13.06, 2.35, 8.32], [7.58, 2.24, 6.79], [10.92, 8.26, 12.99], [14.31, 14.58, 5.91], [11.76, 2.15, 14.23], [4.13, 11.42, 5.66], [7.01, 13.62, 3.41], [11.8, 8.86, 10.9], [3.61, 0.59, 9.37], [12.67, 0.23, 4.25], [11.43, 7.53, 7.36], [11.99, 5.55, 1.01], [5.97, 7.76, 3.79], [6.78, 2.06, 1.41], [7.53, 5.28, 1.08], [8.67, 3.04, 12.87], [10.72, 2.66, 8.36], [3.98, 4.99, 11.4], [7.2, 3.12, 11.01], [13.09, 5.86, 4.28], [3.69, 0.21, 5.83], [5.93, 7.25, 9.25], [1.79, 8.92, 0.7], [12.03, 13.19, 12.68], [0.28, 2.62, 3.1], [13.6, 8.05, 3.55], [9.11, 2.42, 1.72], [9.24, 5.79, 10.39], [4.06, 4.64, 0.61], [5.24, 11.02, 8.87], [11.15, 10.19, 14.36], [13.59, 14.57, 11.64], [9.32, 14.09, 3.63], [0.18, 3.85, 12.38], [8.29, 10.13, 13.29], [1.04, 8.71, 6.12], [4.41, 3.72, 5.96], [9.59, 5.11, 5.37], [5.77, 13.28, 11.37], [2.53, 0.94, 13.73], [7.84, 10.21, 11.0], [8.77, 7.28, 1.02], [12.55, 4.58, 11.94]]}}, "density": {"method": "The volume that VASP's r²SCAN+rVV10 gave after the learned potential's quench.", "known_error": "It was about 4% under the measured density in 32 chalcogenide glasses and films.", "g_per_cm3": 3.87}, "thermal_conductivity": {"method": "Calculated by the harmonic theory of Allen and Feldman, in r²SCAN+rVV10 without spin, by our plane-wave PAW DFT code. That relaxed the cell's atoms again at its volume, to 0.003 eV/Å, and found its force constants by perturbation theory, at 300 eV and Γ. They were interpolated to 4×4×4 wavevectors, with the long-ranged forces of the Born charges. A mode's diffusivity sums its couplings to the others by the heat flux, and we gave that sum's delta function a Gaussian's standard deviation of 0.39 meV, which is four spacings of the lower half of the modes. The modes have Bose–Einstein statistics, and the structure is frozen at every temperature. Anharmonicity, the long free paths of sound waves, any electrons' heat and a film's interfaces are left out.", "known_error": "It usually reads low, and it failed its check on changes. For about 35 chalcogenide glasses and films at room temperature, it gave a median of about 0.75 of the measured value, and 0.6 to 1.15 for eight in ten. Most bulk selenides read about 0.7, as did Ge₂Sb₂Te₅, the best-measured film, while one laboratory's films and two Te-rich glasses mostly read high. It followed the changes among bulk Ge–Ga–Se glasses, but among like tellurides it did worse than assuming none. Other temperatures are unchecked, and many such glasses soften or crystallise below 600 K.", "at_300_k_w_per_m_k": 0.133, "along_x_y_and_z_at_300_k_w_per_m_k": [0.141, 0.135, 0.122], "by_temperature_w_per_m_k": {"100 K": 0.123, "150 K": 0.129, "200 K": 0.131, "250 K": 0.132, "300 K": 0.133, "400 K": 0.133, "500 K": 0.134, "600 K": 0.134}}, "run_times": ["r²SCAN+rVV10 relaxation, perturbation theory with a field and Allen–Feldman sums in our DFT code (104 atoms): 1,148 s on 16 vCPUs (AMD EPYC)."]}